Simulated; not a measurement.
{"formula": "Y2MnO2Se2", "space_group": "C2/m", "property": "relaxed structure and formation energy", "method": {"name": "r²SCAN", "program": "dft", "known_error": "On compounds other than oxides and halides in our tests, it missed measured formation enthalpies by 0.06 eV per atom and volumes by 1.6% on average. Its competing phases and elements may have used any of our builds. Put on one zero, their energies agreed within 0.13 meV per atom in nine of ten, but about one magnetic run in fifty ended in another state."}, "notes": ["A learned potential took the relaxation's first steps, and DFT finished it. No distortion of lower symmetry was looked for, except any that an order of spins or orbitals brings, so the crystal may be unstable against one.", "The hull is built from a list of measured and predicted phases of these elements, in the same method. Most of those were relaxed by a learned potential and then loosely by DFT, which in a few left the potential's cell as it was.", "In our tests the cohesive energies of 22 transition metals missed by 0.4 eV per atom on average, and a compound carries its elements' errors in proportion.", "Its gap is called direct or indirect in the zone of the magnetic cell, which is twice as large as the crystal's primitive cell and folds its bands.", "r²SCAN can choose the wrong magnetic order, or give one to a crystal that really has none."], "caution": "Some of these results are doubtful; see the notes after them.", "values": {"formation_energy_eV_per_atom": -2.64, "energy_above_hull_meV_per_atom": 72, "cohesive_energy_eV_per_atom": 5.81, "band_gap_eV": 1.9, "gap_is_direct": false, "least_direct_gap_eV": 1.93, "density_g_per_cm3": 5.57, "volume_Å3_per_atom": 18.01, "magnetic_order": "antiferromagnetic", "kind_of_order_is_decided_in_this_method": true, "net_moment_μB_per_formula_unit": 0.0, "dimensions_of_bonding": 3, "is_polar": false, "nearest_neighbours_Å": {"Mn–O": 2.02, "Y–O": 2.21, "Mn–Se": 2.77}, "neighbours": {"Y": "3 O (2 at 2.21 and 1 at 2.26 Å) and 5 Se (1 at 3.08, 2 at 3.11 and 2 at 3.26 Å) [YO₃Se₅ square antiprism]", "Mn": "2 O at 2.02 Å (180° apart) and 4 Se at 2.77 Å [MnO₂Se₄ octahedron, angles 86 to 94°]", "O": "1 Mn at 2.02 Å and 3 Y (2 at 2.21 and 1 at 2.26 Å)", "Se": "2 Mn at 2.77 Å (86° apart) and 5 Y (1 at 3.08, 2 at 3.11 and 2 at 3.26 Å)"}, "shortest_distances_of_other_pairs_Å": {"Y–Mn": 3.42, "Y–Y": 3.54, "Mn–Mn": 3.77}, "lowest_mixture_of_other_formulas": [{"formula": "Y2O2Se", "space_group": "P-3m1", "share_of_atoms": 0.714, "formation_energy_eV_per_atom": -3.421, "structure_is_from": "the Materials Project"}, {"formula": "MnSe", "space_group": "F-43m", "share_of_atoms": 0.286, "formation_energy_eV_per_atom": -0.94, "structure_is_from": "the Materials Project"}], "energy_above_that_mixture_meV_per_atom": 72}, "structure": {"cell": {"a": 11.307, "b": 3.773, "c": 6.975, "beta": 122.05}, "sites": [["Y", "4i", 0.1912, 0, 0.7504], ["Mn", "2a", 0, 0, 0], ["O", "4i", 0.2007, 0, 0.0827], ["Se", "4i", 0.4332, 0, 0.6671]], "relaxed_in": "r²SCAN", "before_relaxation": {"source": "a calculated one from the Alexandria database", "space_group": "C2/m", "cell": {"a": 11.529, "b": 3.798, "c": 7.018, "beta": 122.1}, "sites": [["Y", "4i", 0.1909, 0, 0.7499], ["Mn", "2a", 0, 0, 0], ["O", "4i", 0.202, 0, 0.084], ["Se", "4i", 0.4327, 0, 0.6652]]}}, "notes_on_the_results": {"notes": ["Through its 3 O and 5 Se, Y shares faces with 3 Y and 1 Mn, edges with 6 Y and 3 Mn, and corners with 4 Y and 4 Mn. Through its 2 O and 4 Se, Mn shares faces with 2 Y, edges with 6 Y and 2 Mn, and corners with 8 Y.", "The formation energy is relative to hcp Y (ferromagnetic in r²SCAN, unlike the real metal; the moments lower that metal by about 40 meV per Y atom), antiferromagnetic δ-Mn (lower in r²SCAN than its usual form), O₂ molecules and trigonal Se.", "Another structure of this formula, one built by analogy with a form of Ce₂MnO₂Se₂, in space group P-4m2, lies 55 meV per atom below the crystal. That structure has a formation energy of −2.695 eV per atom and 19.0 Å³ per atom, and is listed with 7 atoms in its primitive cell. On its own mesh of k-points, that structure's gap is 2.4 eV in r²SCAN (a full calculation may find another magnetic order, and a gap that differs by about 1 eV).", "The MnSe in the mixture lies 40 meV per atom below its usual form, which is in space group Fm-3m (COD 1541251).", "Without a U, the gap in r²SCAN of a compound with moments on an open d shell can be several times too narrow."]}, "run_times": {"relaxation_and_ground_state": ["The learned potential PET-OMat, first guess at the structure, which DFT may not use (7 atoms): 12 s on 4 vCPUs (AMD EPYC).", "r²SCAN single point, 12 runs (spin-polarised): from 9 s (7 atoms, 72 k-points, light settings) to 29 s (7 atoms, 300 k-points) on 4 vCPUs (Intel Xeon), summing to 3.4 min.", "r²SCAN single point, 2 runs (spin-polarised): 11 s (7 atoms, 360 k-points) and 17 s (14 atoms, 180 k-points) on 16 vCPUs (Intel Xeon).", "r²SCAN relaxation (7 atoms, 72 k-points, spin-polarised, 6 steps): 21 s on 4 vCPUs (Intel Xeon).", "r²SCAN single point with band energies, 2 runs (14 atoms, 180 k-points, spin-polarised): 29 s (bands at 66 k-points) and 60 s (bands at 155 k-points) on 16 vCPUs (Intel Xeon).", "Together these used 47 vCPU-minutes."]}}